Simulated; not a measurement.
{"formula": "C10H10Cl4MnN2", "space_group": "C2/c", "property": "band gap", "method": {"name": "HSE06, without phonons or spin–orbit coupling", "program": "dft", "known_error": "We have no test on such magnets, and in our tests on 44 magnetic insulators of 3d metals HSE06 missed the measured gap by 0.7 eV on average."}, "notes": ["HSE06's band edges were sought on its k-mesh, at points where the ground state's bands lie at or near their edges, and where its own levels pointed to a narrower gap. So a place that symmetry doesn't fix is usually taken from those bands, and is only rough.", "Coordinates of k are in the reciprocal axes of the conventional cell.", "The remaining notes are on the crystal's structure and ground state.", "r²SCAN+rVV10 can choose the wrong magnetic order, or give one to a crystal that really has none."], "caution": "The crystal's structure or ground state is in some doubt; see the notes after the results.", "values": {"band_gap_eV": 1.96, "gap_type": "direct", "valence_top_at": "near k = (0.93, 0, −0.32)", "conduction_bottom_at": "near k = (0.93, 0, −0.32)", "least_direct_gap_eV": 1.96}, "structure": {"cell": {"a": 15.368, "b": 12.605, "c": 6.797, "beta": 114.12}, "sites": [["N", "8f", 0.2316, 0.0842, 0.1419], ["H", "8f", 0.0501, 0.2485, 0.9069], ["H", "8f", 0.0754, 0.0899, 0.3258], ["H", "8f", 0.2165, 0.2437, 0.1862], ["H", "8f", 0.1994, 0.4132, 0.7415], ["H", "8f", 0.2422, 0.0769, 0.6005], ["Mn", "4e", 0, 0.419, 0.25], ["C", "8f", 0.0487, 0.0801, 0.835], ["C", "8f", 0.0891, 0.1747, 0.9395], ["C", "8f", 0.1028, 0.0132, 0.3958], ["C", "8f", 0.1812, 0.1744, 0.0949], ["C", "8f", 0.1952, 0.0088, 0.5488], ["Cl", "8f", 0.0998, 0.4394, 0.0233], ["Cl", "8f", 0.1115, 0.2831, 0.4825]], "relaxed_in": "r²SCAN+rVV10", "starting_structure": "a measured one from the Crystallography Open Database"}, "ground_state": {"method": "r²SCAN+rVV10", "program": "dft", "energy_above_hull_meV_per_atom": 181, "band_gap_eV": 0.71, "magnetic_order": "antiferromagnetic", "kind_of_order_is_decided_in_this_method": false}, "notes_on_the_results": {"notes": ["The valence bands are as high at the zone-boundary point k = (1, 0, −0.5), to within 0.01 eV.", "The remaining notes are on the crystal's structure and ground state.", "The magnetic order is undecided, since the lowest states are too close to rank with confidence.", "The gap depends on the order: in r²SCAN+rVV10 and on the same k-points, another state, with a net moment of 5.0 μB per formula unit, has a gap that is 0.06 eV narrower."]}, "run_times": {"this_property": ["HSE06 single point with band energies (54 atoms, 12 k-points, bands at 5 k-points, spin-polarised): 2.9 min on 16 vCPUs (AMD EPYC)."]}}